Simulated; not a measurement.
{"material": "NiAl(110) on WSi-ended W₅Si₃(110) (W₅Si₃ structure)", "family": "metal films on silicides and a germanide", "design": {"metal": "NiAl(110)", "substrate": "W5Si3(110):WSi"}, "interface": "NiAl(110) on WSi-ended W₅Si₃(110) (W₅Si₃ structure)", "metal_structure": "caesium chloride", "model": "A clean film on a clean face, at 0 K. It is strained to a common cell with at least six of its atoms to a layer, and never to a smaller one or a multiple of that, even where the two lattices match, so it usually meets the face at many different sites. The work of adhesion is the work to part them, or twice the metal's surface energy if that is less. The contact angle follows from it by the Young–Dupré equation.", "method": "r²SCAN+rVV10 with PAW at 450 eV, in the DFT code. The learned potential PET-MAD searched for the face's reconstruction and the film's placing, and DFT relaxed the lowest that it found, with the ceramic's lower half held and the film's outer layers rigid. There is no dipole correction. Each material's crystal and surface energy, and an insulator's band edges, were calculated once beforehand, and aren't among this design's timed runs.", "check_against_measurements": {"summary": "No measurement of wetting was found for these crystals, so the values are unchecked. On insulating oxides and halides, the same method's changes were 0.73 J/m² off, against 0.84 for predicting none.", "properties": {}}, "warnings": ["This face's ending names its highest atoms, or an ionic crystal's highest cation, which needn't make up its whole outer plane.", "The film is perfectly ordered, and none of its elements is let gather at a face. Its contact angle is only formal."], "work_of_adhesion_J_per_m2": 3.79, "work_to_part_J_per_m2": 3.79, "work_to_part_before_sides_relax_J_per_m2": 4.93, "work_to_part_by_PET_MAD_J_per_m2": 3.06, "given_back_as_sides_relax_J_per_m2": {"film": 0.96, "ceramic": 0.17}, "contact_angle_degrees": 26, "metal_surface_energy_J_per_m2": 2.0, "ceramic_surface_energy_mean_of_both_faces_J_per_m2": 2.75, "first_layer_above_highest_ceramic_atom_angstrom": 1.86, "first_layer_to_nearest_ceramic_atom": {"Al–W": {"least_angstrom": 2.47, "mean_angstrom": 2.7, "film_atoms": 6, "film_atoms_near_the_least": 5, "near_means_within_angstrom": 0.35}, "Al–Si": {"least_angstrom": 2.53, "mean_angstrom": 3.14, "film_atoms": 6, "film_atoms_near_the_least": 3, "near_means_within_angstrom": 0.35}, "Ni–W": {"least_angstrom": 2.36, "mean_angstrom": 2.63, "film_atoms": 6, "film_atoms_near_the_least": 4, "near_means_within_angstrom": 0.35}, "Ni–Si": {"least_angstrom": 2.32, "mean_angstrom": 3.06, "film_atoms": 6, "film_atoms_near_the_least": 3, "near_means_within_angstrom": 0.35}}, "in_the_top_angstrom_of_a_cell_of_the_bare_face": "1 Si and 2 W", "area_angstrom2": 66.9, "film_principal_strains": [-0.0037, -0.03], "angle_as_laid_between_film_shortest_in_plane_bond_and_face_shortest_repeat_degrees": 0.0, "k_mesh": [5, 2, 1], "crystals": ["W₅Si₃ is indexed in I4/mcm, with a = 9.601 Å, c = 4.930 Å, as DFT relaxed it. It started from the Materials Project's entry mp-31219, which PET-MAD relaxed first.", "NiAl is indexed in Pm-3m, with a = 2.857 Å, as DFT relaxed it. It started from the Crystallography Open Database's entry 9008802, which PET-MAD relaxed first."], "structure_relaxed_by_PET_MAD": {"cell_angstrom": [[1.683, -4.634, 0.0], [12.762, 4.634, 0.0], [0.0, 0.0, 31.785]], "elements": ["W", "W", "W", "W", "Si", "Si", "W", "W", "W", "W", "Si", "Si", "Si", "Si", "W", "W", "W", "W", "W", "W", "W", "W", "Si", "Si", "W", "W", "W", "W", "Si", "Si", "Si", "Si", "W", "W", "W", "W", "Si", "Si", "W", "W", "W", "W", "Si", "Si", "Si", "Si", "W", "W", "W", "W", "W", "W", "W", "W", "Si", "Si", "W", "W", "W", "W", "Si", "Si", "Si", "Si", "Al", "Al", "Al", "Al", "Al", "Al", "Ni", "Ni", "Ni", "Ni", "Ni", "Ni", "Al", "Al", "Al", "Al", "Al", "Al", "Ni", "Ni", "Ni", "Ni", "Ni", "Ni", "Al", "Al", "Al", "Al", "Al", "Al", "Ni", "Ni", "Ni", "Ni", "Ni", "Ni", "Al", "Al", "Al", "Al", "Al", "Al", "Ni", "Ni", "Ni", "Ni", "Ni", "Ni"], "positions_angstrom": [[9.154, 0.689, 17.869], [3.561, -3.962, 17.929], [11.745, 1.619, 18.101], [6.198, -2.998, 18.017], [11.199, -1.189, 18.056], [4.097, -1.227, 18.077], [13.502, -0.324, 17.178], [6.327, -0.313, 17.137], [8.978, -1.956, 17.069], [1.797, -1.982, 17.106], [8.237, 0.384, 15.627], [2.687, -4.276, 15.659], [12.566, 1.944, 15.726], [5.333, 1.945, 15.687], [10.0, 2.321, 15.693], [4.44, -2.315, 15.682], [10.855, -0.008, 15.675], [3.613, -0.007, 15.706], [9.003, -1.97, 14.333], [1.777, -1.978, 14.348], [11.803, 4.284, 14.336], [6.259, -0.346, 14.339], [9.574, 3.462, 13.395], [4.022, -1.157, 13.402], [11.7, 1.624, 13.302], [4.469, 1.621, 13.298], [9.142, 0.696, 13.284], [3.599, -3.942, 13.296], [1.263, -3.477, 12.295], [6.8, 1.158, 12.291], [0.42, -1.158, 12.294], [7.638, -1.157, 12.291], [9.972, -1.624, 11.274], [2.75, -1.624, 11.274], [10.854, 3.941, 11.274], [5.314, -0.693, 11.274], [10.413, 1.159, 11.167], [3.19, 1.159, 11.167], [12.662, 1.975, 10.247], [7.122, -2.659, 10.247], [8.164, 0.342, 10.247], [0.942, 0.342, 10.247], [9.106, -1.939, 8.897], [1.884, -1.939, 8.897], [13.403, -0.378, 8.897], [6.18, -0.378, 8.897], [10.831, 0.008, 8.89], [3.608, 0.008, 8.89], [9.996, 2.309, 8.89], [4.456, -2.325, 8.89], [8.205, 0.357, 7.539], [2.666, -4.277, 7.539], [12.621, 1.96, 7.539], [7.081, -2.674, 7.539], [10.413, 1.159, 6.473], [4.873, -3.475, 6.473], [10.852, 3.94, 6.581], [5.313, -0.694, 6.581], [9.974, -1.622, 6.581], [2.752, -1.622, 6.581], [13.183, 3.476, 5.501], [7.643, -1.159, 5.501], [1.263, -3.476, 5.5], [6.803, 1.159, 5.5], [14.376, 1.463, 19.744], [12.782, -0.62, 20.064], [17.368, -0.479, 20.193], [20.676, 3.684, 19.588], [19.213, 1.709, 20.495], [23.879, 1.785, 20.218], [15.008, -1.034, 19.331], [11.988, 1.708, 20.481], [16.831, 1.929, 20.119], [21.393, 1.292, 19.271], [18.232, 4.005, 19.939], [23.12, 4.186, 20.154], [15.93, 0.643, 22.172], [14.42, -1.621, 22.209], [17.514, 2.953, 22.22], [22.298, 2.896, 22.138], [20.81, 0.564, 22.134], [23.873, 5.198, 22.292], [13.537, 0.651, 22.223], [24.729, 2.918, 22.185], [15.11, 2.904, 22.166], [19.94, 2.952, 22.3], [18.323, 0.579, 22.302], [21.496, 5.207, 22.242], [14.322, 1.764, 24.264], [12.756, -0.553, 24.264], [17.571, -0.553, 24.264], [20.703, 4.081, 24.264], [19.137, 1.764, 24.264], [23.952, 1.764, 24.264], [15.164, -0.553, 24.264], [11.915, 1.764, 24.264], [16.73, 1.764, 24.264], [21.545, 1.764, 24.264], [18.296, 4.081, 24.264], [23.111, 4.081, 24.264], [15.947, 0.606, 26.285], [14.381, -1.712, 26.285], [17.513, 2.923, 26.285], [22.328, 2.923, 26.285], [20.762, 0.606, 26.285], [23.894, 5.24, 26.285], [13.539, 0.606, 26.285], [24.735, 2.923, 26.285], [15.105, 2.923, 26.285], [19.92, 2.923, 26.285], [18.354, 0.606, 26.285], [21.486, 5.24, 26.285]]}, "structure_relaxed_by_DFT": {"cell_angstrom": [[1.683, -4.634, 0.0], [12.762, 4.634, 0.0], [0.0, 0.0, 31.785]], "elements": ["W", "W", "W", "W", "Si", "Si", "W", "W", "W", "W", "Si", "Si", "Si", "Si", "W", "W", "W", "W", "W", "W", "W", "W", "Si", "Si", "W", "W", "W", "W", "Si", "Si", "Si", "Si", "W", "W", "W", "W", "Si", "Si", "W", "W", "W", "W", "Si", "Si", "Si", "Si", "W", "W", "W", "W", "W", "W", "W", "W", "Si", "Si", "W", "W", "W", "W", "Si", "Si", "Si", "Si", "Al", "Al", "Al", "Al", "Al", "Al", "Ni", "Ni", "Ni", "Ni", "Ni", "Ni", "Al", "Al", "Al", "Al", "Al", "Al", "Ni", "Ni", "Ni", "Ni", "Ni", "Ni", "Al", "Al", "Al", "Al", "Al", "Al", "Ni", "Ni", "Ni", "Ni", "Ni", "Ni", "Al", "Al", "Al", "Al", "Al", "Al", "Ni", "Ni", "Ni", "Ni", "Ni", "Ni"], "positions_angstrom": [[9.135, 0.684, 17.834], [3.564, -3.964, 17.871], [11.702, 1.62, 18.059], [6.182, -3.022, 17.972], [11.22, -1.171, 17.99], [4.1, -1.262, 18.015], [13.532, -0.317, 17.164], [6.347, -0.289, 17.141], [8.945, -1.966, 17.109], [1.761, -1.987, 17.112], [8.224, 0.392, 15.6], [2.686, -4.279, 15.626], [12.553, 1.93, 15.719], [5.332, 1.939, 15.677], [9.978, 2.322, 15.636], [4.437, -2.324, 15.654], [10.829, -0.011, 15.647], [3.605, -0.026, 15.664], [8.996, -1.964, 14.332], [1.774, -1.982, 14.345], [11.79, 4.279, 14.337], [6.25, -0.348, 14.337], [9.562, 3.48, 13.376], [4.02, -1.164, 13.384], [11.714, 1.634, 13.301], [4.477, 1.626, 13.293], [9.133, 0.694, 13.284], [3.589, -3.941, 13.293], [1.262, -3.476, 12.29], [6.8, 1.161, 12.292], [0.423, -1.158, 12.292], [7.64, -1.157, 12.287], [9.972, -1.624, 11.274], [2.75, -1.624, 11.274], [10.854, 3.941, 11.274], [5.314, -0.693, 11.274], [10.413, 1.159, 11.167], [3.19, 1.159, 11.167], [12.662, 1.975, 10.247], [7.122, -2.659, 10.247], [8.164, 0.342, 10.247], [0.942, 0.342, 10.247], [9.106, -1.939, 8.897], [1.884, -1.939, 8.897], [13.403, -0.378, 8.897], [6.18, -0.378, 8.897], [10.831, 0.008, 8.89], [3.608, 0.008, 8.89], [9.996, 2.309, 8.89], [4.456, -2.325, 8.89], [8.205, 0.357, 7.539], [2.666, -4.277, 7.539], [12.621, 1.96, 7.539], [7.081, -2.674, 7.539], [10.413, 1.159, 6.473], [4.873, -3.475, 6.473], [10.852, 3.94, 6.581], [5.313, -0.694, 6.581], [9.974, -1.622, 6.581], [2.752, -1.622, 6.581], [13.183, 3.476, 5.501], [7.643, -1.159, 5.501], [1.263, -3.476, 5.5], [6.803, 1.159, 5.5], [14.373, 1.459, 19.704], [12.785, -0.628, 20.007], [17.376, -0.466, 20.107], [20.697, 3.744, 19.688], [19.185, 1.718, 20.423], [23.871, 1.801, 20.141], [15.012, -1.025, 19.344], [11.978, 1.695, 20.403], [16.816, 1.939, 20.042], [21.371, 1.314, 19.337], [18.202, 4.003, 19.803], [23.137, 4.204, 20.037], [15.922, 0.624, 22.056], [14.422, -1.625, 22.1], [17.509, 2.963, 22.108], [22.295, 2.882, 22.012], [20.808, 0.559, 22.002], [23.862, 5.185, 22.186], [13.528, 0.639, 22.142], [24.724, 2.909, 22.1], [15.107, 2.884, 22.043], [19.939, 2.948, 22.219], [18.313, 0.584, 22.217], [21.483, 5.18, 22.105], [14.319, 1.758, 24.153], [12.753, -0.56, 24.153], [17.568, -0.56, 24.153], [20.7, 4.075, 24.153], [19.134, 1.758, 24.153], [23.949, 1.758, 24.153], [15.161, -0.56, 24.153], [11.912, 1.758, 24.153], [16.727, 1.758, 24.153], [21.542, 1.758, 24.153], [18.293, 4.075, 24.153], [23.108, 4.075, 24.153], [15.944, 0.599, 26.173], [14.378, -1.718, 26.173], [17.51, 2.916, 26.173], [22.325, 2.916, 26.173], [20.759, 0.599, 26.173], [23.891, 5.233, 26.173], [13.536, 0.599, 26.173], [24.732, 2.916, 26.173], [15.102, 2.916, 26.173], [19.917, 2.916, 26.173], [18.351, 0.599, 26.173], [21.483, 5.233, 26.173]]}, "run_times": ["search of a film's placings with PET-MAD (112 atoms): 135 s on 16 vCPUs (AMD EPYC).", "r²SCAN+rVV10 relaxation of a slab, 5 runs (48 to 112 atoms): 41 to 448 s each on 16 vCPUs (AMD EPYC)."]}